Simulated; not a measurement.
{"material": "C2/m Al₂O₃(100) on Fm-3m Rh(110)", "what": "A dielectric film's permittivity, and the inverse capacitance of its ideal interface, calculated in r²SCAN+rVV10", "check_against_measurements": "The interface capacitance from this method failed its check against measurements, so it is only an ideal, abrupt interface's and shouldn't be taken for a real device's. On six measured capacitors it did worse than guessing, being about 60 m²/F too low for two of amorphous Al₂O₃, for which sapphire stood in, and from 7 too low to 9 too high for the others. The permittivities were far better than guessing, but also missed the bars that were set beforehand: the static one through a few crystals with soft modes, and the electronic one narrowly.", "cell": {"method": "Both lattices are from r²SCAN+rVV10 in VASP, and the electrode is strained to fit the film. This is the pair's smallest fit, whose faces needn't be those that would grow. The learned potential PET-MAD, with D3's dispersion, relaxed 32 placings and chose the endings and how the two lie. r²SCAN+rVV10 in our DFT code then relaxed the stack to 0.01 eV/Å, within any symmetry that it nearly had, and with the electrode's last 3 Å held where that potential left it. The DFT runs have no spin. It wasn't searched for unstable modes, and nothing tests whether the two would react.", "film": {"bulk_lattice_lengths_A": [11.754, 2.903, 5.61], "atoms": 120, "thickness_between_outer_atoms_A": 21.0, "plane_at_the_interface_before_relaxing": "3 Al and 6 O"}, "electrode": {"bulk_lattice_lengths_A": [3.795, 3.795, 3.795], "atoms": 40, "thickness_between_outer_atoms_A": 9.3, "plane_at_the_interface_before_relaxing": "5 Rh", "strain_in_the_plane": "+0.3% and −4.3%"}, "shortest_distance_across": "2.33 Å, from the electrode's Rh to the film's O"}, "definitions": "The permittivity is along the film's normal. For a film of thickness t, 1/C per area is t/(ε ε₀) plus this one interface's inverse capacitance, and a capacitor's other interface adds its own. t counts from where the film would begin if all its atoms had the density of its middle, and each Å by which that plane is moved into the film adds 11.29/ε m²/F. A negative value only means that the film acts thinner than t. The added oxide thickness is the same quantity in Å of SiO₂. The electrode's imperfect screening is included. A small part of that, the Fermi level's rise within its bands, was worked out from its levels outside the program. Here t counts from 1.31 Å above the electrode's highest atom. Our DFT code's own output counts t from the input's dielectric_boundary, midway between the two sides, and lacks that small part, so it prints another value.", "with_relaxed_ions": {"method": "r²SCAN+rVV10, on 5×4 k-points with 0.15 eV of Gaussian smearing. A charged sheet over the film draws in 3×10¹² electrons per cm², and the values come from a straight line through the potential's change in the film. The ions relax in its field, at 0 K, with the film free along its normal and in shear but clamped in its plane. Constant forces cancel those that the first relaxation left.", "program": "Our DFT code (PAW, 500 eV)", "known_error": "The permittivity was a median of 4% from measurements at room temperature, on 39 crystals, but four of the five measured above 30 came out 18 to 110% too high. The inverse capacitance failed its check, and in trials on about 40 stacks a thicker film, a tighter relaxation or an electrode's finer k-mesh moved it by up to 0.8 m²/F, but for one that then fell into another structure.", "errors_from_the_lines_bend_and_any_leak_alone": {"permittivity": 0.02, "inverse_capacitance_m2_per_F": 0.04}, "static_permittivity": 8.12, "inverse_interface_capacitance_m2_per_F": 0.3, "added_oxide_thickness_A": 0.1}, "with_frozen_ions": {"method": "r²SCAN+rVV10, on 5×4 k-points with 0.15 eV of Gaussian smearing. A charged sheet over the film draws in 3×10¹² electrons per cm², and the values come from a straight line through the potential's change in the film. The ions are frozen.", "program": "Our DFT code (PAW, 500 eV)", "known_error": "The permittivity was 5% too high on average, against 36 measured crystals. This inverse capacitance wasn't compared with measurements. A k-mesh twice as fine moved it by up to 0.3 m²/F on ten electrodes. VASP repeated it within 0.5 on five of the six stacks that had a value in both codes.", "errors_from_the_lines_bend_and_any_leak_alone": {"permittivity": 0.02, "inverse_capacitance_m2_per_F": 0.2}, "electronic_permittivity": 3.02, "inverse_interface_capacitance_m2_per_F": 0.2, "added_oxide_thickness_A": 0.1}, "bulk_crystal": {"method": "The dielectric response of the film's bulk crystal in r²SCAN+rVV10, along the film's normal, at 0 K and in a fixed cell", "program": "our DFT code", "known_error": "Against measurements, the electronic value was 5% too high on average (41 crystals). The static one was a median of 5% off (43), but up to 60% too high where a mode is soft, and over three times too high in rutile.", "pressure_at_this_lattice_GPa": 0.7, "static_permittivity": 8.03, "electronic_permittivity": 3.01}, "structure": {"about": "As relaxed above. The first 120 atoms are the film's.", "cell_in_the_plane_A": [[2.903, 5.61], [-5.806, 5.61]], "symbols": "O O Al Al O O Al Al O O O O Al Al O O Al Al O O O O Al Al O O Al Al O O O O Al Al O O Al Al O O O O Al Al O O Al Al O O O O Al Al O O Al Al O O O O Al Al O O Al Al O O O O Al Al O O Al Al O O O O Al Al O O Al Al O O O O Al Al O O Al Al O O O O Al Al O O Al Al O O O O Al Al O O Al Al O O Rh Rh Rh Rh Rh Rh Rh Rh Rh Rh Rh Rh Rh Rh Rh Rh Rh Rh Rh Rh Rh Rh Rh Rh Rh Rh Rh Rh Rh Rh Rh Rh Rh Rh Rh Rh Rh Rh Rh Rh", "positions_A": "-1.48 6.80 38.54; -4.38 4.36 38.51; -2.93 11.19 38.28; -1.48 8.38 37.70; -2.93 8.36 36.69; -2.93 11.22 36.47; -4.38 5.57 35.50; -2.93 8.45 34.81; -1.48 9.62 34.72; -1.48 7.11 34.61; -2.93 8.28 32.85; -0.02 5.76 32.74; -1.48 6.95 32.68; -2.93 9.81 31.92; -1.48 9.77 30.94; -1.48 7.06 30.82; -2.93 7.01 29.84; -4.38 4.28 29.07; -2.93 11.07 29.03; -2.93 2.93 28.90; -1.48 9.72 27.14; -1.48 7.19 27.01; -2.93 8.37 26.97; -4.38 5.63 26.20; -2.93 11.19 25.22; -2.93 8.49 25.11; -1.48 8.44 24.12; -2.93 5.71 23.36; -1.48 6.89 23.31; -4.38 4.36 23.19; -2.93 11.15 21.43; -2.93 3.02 21.32; -1.48 9.80 21.25; -2.92 7.07 20.51; -1.47 7.04 19.54; -4.39 4.28 19.38; -2.93 4.27 18.39; -1.49 7.04 17.69; -0.06 8.30 17.53; 0.01 5.83 17.51; -4.38 6.80 38.54; 1.43 4.36 38.51; -0.02 5.58 38.28; -4.38 8.38 37.70; -0.02 2.75 36.69; -0.02 5.61 36.47; 1.43 5.57 35.50; -0.02 2.84 34.81; 1.43 4.01 34.72; -4.38 7.11 34.61; -0.02 2.68 32.85; -2.93 5.76 32.73; -4.38 6.95 32.68; -0.02 4.20 31.92; 1.43 4.16 30.94; -4.38 7.06 30.82; -0.02 1.40 29.84; 1.43 4.28 29.07; -0.02 5.46 29.03; -2.93 8.54 28.90; 1.43 4.11 27.15; -4.38 7.19 27.01; -0.02 2.76 26.97; 1.43 5.63 26.20; -0.02 5.58 25.22; -0.03 2.88 25.11; -4.38 8.44 24.13; -0.03 0.10 23.36; -4.38 6.89 23.32; 1.43 4.36 23.19; -0.03 5.53 21.43; -2.93 8.62 21.31; 1.43 4.18 21.25; -0.03 1.46 20.51; -4.38 7.03 19.54; 1.43 4.30 19.38; -2.93 9.88 18.37; -4.38 7.06 17.70; -2.95 8.30 17.55; -2.90 5.83 17.58; 1.43 6.80 38.54; -1.48 4.36 38.51; -2.93 5.58 38.28; -1.48 2.77 37.70; -0.02 8.36 36.69; -2.93 5.61 36.47; -1.48 5.57 35.50; -0.02 8.45 34.81; -1.48 4.01 34.72; -1.48 1.50 34.61; -0.02 8.28 32.85; -0.02 0.15 32.74; 1.43 6.95 32.68; -2.93 4.20 31.92; -1.48 4.16 30.94; -1.48 1.45 30.82; -0.02 7.01 29.84; -1.48 4.28 29.07; -2.93 5.46 29.03; -0.02 2.93 28.90; -1.48 4.11 27.14; -1.48 1.58 27.01; -0.03 8.37 26.97; -1.48 5.63 26.20; -2.93 5.58 25.22; -2.93 2.88 25.11; -1.48 2.83 24.13; -0.03 5.70 23.36; 1.43 6.89 23.31; -1.48 4.36 23.19; -2.93 5.53 21.43; -0.03 3.01 21.31; -1.48 4.19 21.26; -0.03 7.07 20.52; 1.41 7.03 19.54; -1.48 4.29 19.38; -0.02 4.26 18.39; -1.47 1.48 17.69; -0.05 2.69 17.62; -0.01 0.22 17.53; -1.80 2.04 6.00; 0.81 5.41 7.23; -1.81 2.04 8.61; 0.23 0.92 9.98; -1.80 2.03 11.27; 0.23 0.91 12.70; -1.80 2.05 14.00; 0.19 0.88 15.30; -3.55 5.41 6.00; -0.94 8.77 7.23; -3.55 5.41 8.61; -1.52 4.28 9.98; -3.55 5.41 11.28; -1.51 4.28 12.63; -3.55 5.42 14.02; -1.52 4.29 15.22; 0.52 3.16 6.00; 0.23 0.92 7.23; 0.52 3.16 8.61; -3.26 7.65 9.98; 0.52 3.16 11.28; -3.26 7.66 12.70; 0.52 3.15 14.02; -3.22 7.69 15.30; -1.22 6.53 6.00; -1.52 4.28 7.23; -1.23 6.53 8.61; 0.81 5.41 9.98; -1.23 6.54 11.27; 0.81 5.40 12.69; -1.23 6.52 14.00; 0.74 5.42 15.29; -2.96 9.89 6.00; -3.26 7.65 7.23; -2.97 9.90 8.61; -0.94 8.78 9.98; -2.97 9.90 11.28; -0.94 8.78 12.68; -2.97 9.90 14.04; -0.87 8.76 15.28"}, "run_times": ["structure search with the learned potential PET-MAD and D3 (160 atoms): 454 s on 16 vCPUs (AMD EPYC).", "r²SCAN+rVV10 relaxation of the stack in our DFT code (160 atoms): 469 s on 32 vCPUs (AMD EPYC).", "r²SCAN+rVV10 gating of the stack with frozen ions in our DFT code (160 atoms): 522 s on 32 vCPUs (AMD EPYC).", "r²SCAN+rVV10 gating of the stack with relaxed ions in our DFT code (160 atoms): 3,039 s on 60 vCPUs (Intel Xeon).", "r²SCAN+rVV10 dielectric response of the bulk crystal in our DFT code (10 atoms): 61 s on 16 vCPUs (AMD EPYC)."]}